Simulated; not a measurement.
{"formula": "MgCu2", "space_group": "Fd-3m", "property": "relaxed structure and ground state", "method": {"name": "r²SCAN0", "program": "dft", "in_general": "The crystal is relaxed with density functional theory in a plane-wave PAW code, using r²SCAN0, a hybrid of r²SCAN with a quarter of exact exchange, with spin. DFT starts from a learned potential's guess (PET-MAD or PET-OMat) where that lies near the starting structure, and from the starting structure too where the guess goes far. A few collinear magnetic orders are tried wherever a moment survives, and the relaxation keeps the starting symmetry unless such an order lowers it. All this is at 0 K, for perfectly ordered crystals, without zero-point energy, spin–orbit coupling, a Hubbard U or long-range dispersion forces. Here r²SCAN relaxes each crystal first and searches its magnetic orders. r²SCAN0 then relaxes it again on a coarser k-mesh, and its energy is corrected to the usual mesh by the change that r²SCAN shows between the two. In HSE06, where we tested it, that leaves an error of about 2 meV per atom in an insulator, and up to 20 in a metal. Where both functionals give a crystal no moments and a gap of over 0.15 eV, and r²SCAN shows that the coarser mesh displaces its structure, that is corrected in the same way."}, "notes": ["r²SCAN0 began from r²SCAN's result, and ran on a coarser k-mesh. Its energy is corrected to the usual mesh by the change that r²SCAN shows between the two, which in a metal leaves it uncertain by 5 to 20 meV per atom."], "structure": {"origin_choice": 2, "cell": {"a": 7.011}, "sites": [["Mg", "8a", 0.125, 0.125, 0.125], ["Cu", "16d", 0.5, 0.5, 0.5]], "relaxed_in": "r²SCAN0", "starting_structure": "a measured one from the Crystallography Open Database", "before_relaxation": {"space_group": "Fd-3m", "origin_choice": 2, "cell": {"a": 7.021}, "sites": [["Mg", "8a", 0.125, 0.125, 0.125], ["Cu", "16d", 0.5, 0.5, 0.5]]}}, "values": {"volume_Å3_per_atom": 14.36, "density_g_per_cm3": 5.83, "formation_energy_eV_per_atom": -0.116, "band_gap_eV": 0.0, "magnetic_order": "none"}, "measured": ["Measured at an unlisted temperature: a = 7.021 Å (Zeitschrift für Metallkunde 43, 396, 1952; COD 1524810). The relaxed volume is 0.4% smaller."], "notes_on_the_results": {"notes": ["Relaxed MgCu₂: space group Fd-3m, 6 atoms in the primitive cell, 14.36 Å³ per atom, 5.83 g/cm³", "Neighbours: Mg has 12 Cu at 2.91 Å and 4 Mg at 3.04 Å. Cu has 6 Cu at 2.48 Å and 6 Mg at 2.91 Å [icosahedron].", "Formation energy: −0.116 eV per atom, from hcp Mg (space group P6_3/mmc) and fcc Cu (space group Fm-3m).", "Magnetism: no moments. No lower state with moments came from a search in r²SCAN.", "r²SCAN had relaxed the crystal to 14.03 Å³ per atom.", "Band gap (r²SCAN0): none, so it is a metal."]}, "run_times": {"this_calculation": ["r²SCAN single point, 7 runs (6 atoms): from 2 s (7×7×7 k-mesh, light settings) to 11 s (7×7×7 k-mesh, spin-polarised, light settings) on 4 vCPUs, summing to 42 s.", "r²SCAN relaxation (6 atoms, 432 k-points, 3 steps): 13 s on 4 vCPUs (Intel Xeon Platinum 8488C).", "r²SCAN0 relaxation (6 atoms, 5×5×5 k-mesh, 4 steps): 46 s on 16 vCPUs (AMD EPYC).", "Together these used 16 vCPU-minutes."]}}